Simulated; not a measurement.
{"formula": "ScZrCS", "space_group": "P6_3mc", "property": "optical response and colour of a metal", "method": {"name": "r²SCAN", "program": "dft", "known_error": "In our tests on 21 metals, its reflectance near 633 nm missed the measured one by 4 percentage points in the median, but by 19 to 28 in copper, TiN and AuAl₂, and in an earlier test by 38 in VN."}, "notes": ["The spectrum is that of independent particles, without local fields or spin–orbit coupling. The free electrons' damping isn't calculated, but taken as 0.1 eV. The transitions between bands are smeared by 0.1 eV, and their lifetimes, which would smooth peaks and dips, are left out.", "A reflectance is a flat surface's at normal incidence, and the colour is that of its mirror reflection in daylight. They and ε are means over polarisations. The film is free-standing and has that mean ε, and the sunlight is AM1.5G. The sphere is far smaller than the wavelength, and a value for a range is a mean over photon energy.", "The lowest plasmon is taken as the first energy at which ε₁ rises through zero with an ε₂ under 2, or under 5 if that zero is sharp. The strongest peak of energy loss can lie far higher. Over 8 eV ε₁ often grazes zero, so the plasmon can be many eV wide, and another zero could have counted. Its energy hasn't been tested against measurement."], "structure": {"cell": {"a": 3.432, "c": 12.069}, "sites": [["Sc", "2b", "1/3", "2/3", 0], ["Zr", "2b", "1/3", "2/3", 0.2964], ["C", "2a", 0, 0, 0.3965], ["S", "2b", "1/3", "2/3", 0.6477]], "relaxed_in": "r²SCAN", "starting_structure": "a calculated one from the Open Quantum Materials Database"}, "values": {"unscreened_plasma_energy_of_free_electrons_eV": 3.9, "least_unscreened_plasma_energy_over_polarisations_eV": 1.22, "polarisation_of_plasmon_and_onset": "across c", "lowest_plasmon_eV": 19.98, "interband_onset_eV": null, "reflectance_percent": {"450 nm": 45, "550 nm": 38, "633 nm": 34, "650 nm": 34}, "permittivity_at_633_nm": {"ε1": 11, "ε2": 7.3}, "interband_ε2": {"0.5 eV": 0.04, "0.75 eV": 0.16, "1 eV": 0.91, "1.25 eV": 3.5, "1.5 eV": 5.8, "2 eV": 7.3, "3 eV": 9.1, "5 eV": 8.1}, "colour_CIELAB": {"L*": 69, "a*": -4, "b*": -7, "C*": 8}, "sunlight_absorbed_by_an_opaque_piece_percent": 58, "daylight_through_a_10_nm_film_percent": 36, "width_of_hyperbolic_range_eV": 0.74, "absorption_of_a_small_sphere_in_water_um2_per_um3": {"400 to 700 nm": 13, "700 to 1350 nm": 10}, "mean_interband_ε2_from_800_to_2500_nm": 2.0}, "ground_state": {"method": "r²SCAN", "program": "dft", "energy_above_hull_meV_per_atom": 33, "magnetic_order": "none"}, "notes_on_the_results": {"notes": ["The free electrons' plasma energy is 3.90 eV (4.7 across c and 1.2 along c). The plasmon is given for light polarised across c, where the crystal conducts best. That polarisation's ε₁ first rises through zero at 1.20 eV, but with an ε₂ of 3.7 that is too damped to count as a plasmon. With such a loss a zero counts only if its width is under a fifth of its energy, and this one's width is 0.24 eV, which depends on the assumed damping. The lowest zero that is sharp, or has little loss, is the plasmon at 19.98 eV.", "Up to 8 eV, the mean ε₂ of the transitions between bands has local peaks of 18 at 2.6 eV and 9.9 at 6.0 eV. For light polarised across c, the ε₂ of the transitions between bands is already over 1 at 0.3 eV, the lowest energy that is looked at, so no onset is given. But it falls under 1 higher up. Counting only energies below 5 eV, it stays there longest from 0.40 eV, and that stretch ends at 1.07 eV. A clear window, in which it stays under 1 just above the plasmon, is looked for only where the plasmon lies under 5 eV.", "At 633 nm, depending on the polarisation, it reflects 31% across c and 41% along c, a contrast of 10 points.", "Between 0.5 and 5 eV, a small sphere of it in water absorbs with its most prominent peak at 1.10 eV, where its cross-section for each volume is 27 μm² per μm³ and ε is −3.5 + 2.9i for the polarisation that absorbs most. By 5 eV that cross-section has risen further, to 35. The sphere's plasmon needs ε₁ near −3.5 and a small ε₂.", "From 0.37 eV to 1.11 eV the crystal is hyperbolic: ε₁ is negative for one polarisation and positive for another, and in both larger in size than ε₂. The loss matters least at 0.71 eV, where ε is −31 + 6.1i across c and 14 + 0.59i along c. Its lower end is set by the positive ε₁, and just beyond it ε is 3.0 + 3.9i along c. Its upper end is set by the negative ε₁, and just beyond it ε is −2.7 + 3.0i across c."]}, "run_times": {"this_property": ["r²SCAN single point with independent-particle optics (8 atoms, 676 k-points, 92 bands, k·p interpolation between the k-points): 50 s on 4 vCPUs (Intel Xeon)."]}}